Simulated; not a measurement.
{"formula": "Rb3Cd2Cl7", "space_group": "I4/mmm", "property": "lattice thermal conductivity", "of": {"temperature_K": 300}, "method": {"name": "harmonic phonons by finite displacements in r²SCAN+rVV10", "program": "Our DFT code for the forces and phonopy 4.13 for the interpolation, with our own scripts for the force constants and sums", "known_error": "In our tests of r²SCAN, 11 of 136 crystals with a measured structure had an imaginary mode, and in 7 crystals whose lowest mode was at 20i to 73i cm⁻¹, VASP's lay within 9 cm⁻¹ of it."}, "notes": ["Wavevectors q are in the reciprocal axes of the conventional cell.", "The remaining notes are on the crystal's structure and ground state.", "The gap of a halide in r²SCAN+rVV10 is typically 25 to 35% too narrow, by our tests."], "structure": {"cell": {"a": 5.178, "c": 26.273}, "sites": [["Rb", "2a", 0, 0, 0], ["Rb", "4e", 0, 0, 0.18], ["Cd", "4e", 0, 0, 0.3999], ["Cl", "2b", 0, 0, 0.5], ["Cl", "4e", 0, 0, 0.3024], ["Cl", "8g", 0, 0.5, 0.095]], "relaxed_in": "r²SCAN+rVV10", "starting_structure": "a calculated one from the Materials Cloud three-dimensional crystals database, as copied in the data set Massive Atomic Diversity"}, "values": {"conductivity_W_per_m_K": null}, "ground_state": {"method": "r²SCAN+rVV10", "program": "our DFT code", "energy_above_hull_meV_per_atom": 15, "magnetic_order": "none"}, "notes_on_the_results": {"notes": ["No conductivity was calculated, since the Boltzmann equation needs every phonon to be real.", "There are imaginary modes at 2 of the 4 wavevectors that were calculated. The lowest calculated mode is 33i cm⁻¹ at q = (1/2, 1/2, 0). It has 85% of its kinetic energy on Cl and 15% on Rb. Cl moves furthest. So the crystal would distort at 0 K, unless zero-point motion prevents it. Heat can make such a structure stable, which harmonic phonons can't show."]}, "run_times": {"this_property": ["Our DFT code, r²SCAN+rVV10 single point (12 atoms, 72 k-points): 14 s on 4 vCPUs (AMD EPYC).", "Our DFT code, r²SCAN+rVV10 single point, 37 runs: from 7 s (12 atoms, 72 k-points) to 23 s (24 atoms, 36 k-points) on 16 vCPUs (AMD EPYC), summing to 9.4 min.", "Our DFT code, r²SCAN DFPT permittivity and Born charges with their ground state (12 atoms, 25 k-points, further k-points of its own for the field's response): 47 s on 4 vCPUs (AMD EPYC).", "phonopy, phonon spectrum and thermal properties from given force constants (12 atoms): 2 s on 4 vCPUs (AMD EPYC).", "phonopy, phonon density of states from given force constants (12 atoms): 2 s on 4 vCPUs (AMD EPYC).", "Together these used 2.6 vCPU-hours."]}}